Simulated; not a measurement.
{"formula": "La4RhAg", "space_group": "C2/c", "property": "relaxed structure and formation energy", "method": {"name": "r²SCAN", "program": "dft", "known_error": "On alloys and other crystals with few anions or none in our tests, it missed measured formation enthalpies by 0.05 eV per atom and volumes by 1.5% on average. Its competing phases and elements may have used any of our builds. Put on one zero, their energies agreed within 0.13 meV per atom in nine of ten, but about one magnetic run in fifty ended in another state."}, "notes": ["The hull is built from a list of measured and predicted phases of these elements, in the same method. Most of those were relaxed by a learned potential and then loosely by DFT, which in a few left the potential's cell as it was.", "In our tests the cohesive energies of 22 transition metals missed by 0.4 eV per atom on average, and a compound carries its elements' errors in proportion.", "The states at the Fermi level are averaged over about 0.1 eV.", "A label such as La1 counts that element's sites, in the structure's order.", "The formation energy is relative to double hcp La, fcc Rh and fcc Ag."], "caution": "Some of these results are doubtful; see the notes after them.", "structure": {"cell": {"a": 8.962, "b": 14.276, "c": 6.375, "beta": 117.96}, "sites": [["La", "8f", 0.1164, 0.1905, 0.0799], ["La", "8f", 0.2237, 0.4315, 0.3296], ["Rh", "4e", 0, 0.0094, 0.25], ["Ag", "4e", 0, 0.6188, 0.25]], "relaxed_in": "r²SCAN", "before_relaxation": {"source": "a calculated one from the Alexandria database", "space_group": "C2/c", "cell": {"a": 8.986, "b": 14.132, "c": 6.304, "beta": 116.59}, "sites": [["La", "8f", 0.1167, 0.1888, 0.0789], ["La", "8f", 0.2217, 0.4279, 0.3295], ["Rh", "4e", 0, 0.0056, 0.25], ["Ag", "4e", 0, 0.618, 0.25]]}}, "values": {"formation_energy_eV_per_atom": -0.354, "energy_above_hull_meV_per_atom": 57, "cohesive_energy_eV_per_atom": 4.36, "band_gap_eV": 0.0, "states_at_fermi_level_per_eV_per_atom": 0.95, "unenhanced_sommerfeld_coefficient_mJ_per_K2_per_mol_of_atoms": 2.25, "density_g_per_cm3": 7.07, "volume_Å3_per_atom": 30.02, "magnetic_order": "ferromagnetic", "kind_of_order_is_decided_in_this_method": false, "net_moment_μB_per_formula_unit": 0.28, "dimensions_of_bonding": 3, "is_polar": false, "nearest_neighbours_Å": {"La–Rh": 2.79, "La–Ag": 3.24}, "neighbours": {"La1": "2 Rh at 3.16 and 3.41 Å, 2 Ag at 3.25 and 3.30 Å and 8 La at 3.46 to 3.93 Å", "La2": "2 Rh at 2.79 and 2.97 Å, 3 Ag (1 at 3.24, 1 at 3.35 and 1 at 4.09 Å) and 8 La at 3.56 to 3.93 Å", "Rh": "8 La at 2.79 to 3.41 Å and 2 Rh at 3.20 Å", "Ag": "10 La (8 at 3.24 to 3.35 and 2 at 4.09 Å)"}, "lowest_mixture_of_other_formulas": [{"formula": "La5RhAg2", "space_group": "Pnma", "share_of_atoms": 0.667, "formation_energy_eV_per_atom": -0.378, "structure_is_by_analogy": true}, {"formula": "La7Rh3", "space_group": "P6_3mc", "share_of_atoms": 0.278, "formation_energy_eV_per_atom": -0.572, "structure_is_from": "the Materials Project"}, {"formula": "La", "share_of_atoms": 0.056}], "energy_above_that_mixture_meV_per_atom": 57}, "notes_on_the_results": {"notes": ["DFT reaches this structure both by itself and after a learned potential has taken the relaxation's first steps. No distortion of lower symmetry was looked for, except any that an order of spins or orbitals brings, so the crystal may be unstable against one.", "Its moments are too faint for the states to be ranked, so the kind of order isn't decided.", "Another structure of this formula, one from Alexandria in space group F-43m, lies 46 meV per atom below the crystal. That structure has a formation energy of −0.399 eV per atom and 29.6 Å³ per atom, and is listed with 24 atoms in its primitive cell. On its own mesh of k-points, that structure's gap is zero in r²SCAN.", "DFT often gives a metal weak moments that the real one lacks, so this one's may not be real."]}, "run_times": {"relaxation_and_ground_state": ["The learned potential PET-MAD, first guess at the structure, which DFT may not use (12 atoms): 21 s on 4 vCPUs (Intel Xeon).", "r²SCAN single point, 3 runs (12 atoms): from 35 s (96 k-points, light settings) to 2.5 min (36 k-points, spin-polarised) on 4 vCPUs (Intel Xeon), summing to 4.5 min.", "r²SCAN single point, 9 runs (12 atoms, spin-polarised): from 13 s (96 k-points, light settings) to 3.0 min (288 k-points) on 16 vCPUs, summing to 9.7 min.", "r²SCAN relaxation, 3 runs (12 atoms, spin-polarised): from 73 s (54 k-points, 6 steps) to 4.8 min (120 k-points, 9 steps) on 16 vCPUs (Intel Xeon), summing to 8.6 min.", "r²SCAN single point with band energies (12 atoms, 288 k-points, bands at 203 k-points, spin-polarised): 2.2 min on 16 vCPUs (Intel Xeon).", "Together these used 5.8 vCPU-hours."]}}